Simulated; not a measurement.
{"formula": "Y3Pd20Ge6", "space_group": "Fm-3m", "property": "Bader charges", "method": {"name": "r²SCAN, with Bader's analysis of the density", "program": "our DFT code", "known_error": "In our tests on over 100 crystals, our DFT code's and VASP's mean charges of an element differed by 0.01 e in the median, and by about 0.3 e at most, in perchlorates, where our DFT code's match a calculation with all the electrons."}, "notes": ["Sites are numbered by element in the order of the structure's list, and are given only where an element's atoms differ by 0.05 e or more.", "A Bader charge is not an oxidation state: in a salt it's usually smaller, and in an alloy it also counts how the atoms share the space.", "Our own script averages the atoms' charges, and gives any maximum of the density on a bond between two like atoms of a non-metal or metalloid to those atoms.", "Electrons between the atoms, as in an electride, count as an atom's unless the density has a maximum there."], "structure": {"cell": {"a": 12.403}, "sites": [["Y", "4a", 0, 0, 0], ["Y", "8c", 0.25, 0.25, 0.25], ["Pd", "32f", 0.3818, 0.3818, 0.3818], ["Pd", "48h", 0, 0.1738, 0.1738], ["Ge", "24e", 0.2677, 0, 0]], "relaxed_in": "r²SCAN", "starting_structure": "a calculated one from the Alexandria database"}, "values": {"mean_charges_e": {"Y": 1.84, "Pd": -0.41, "Ge": 0.43}, "charges_of_unlike_sites_e": {"Pd1": -0.36, "Pd2": -0.44}, "mean_basin_volumes_Å3": {"Y": 14.7, "Pd": 18.0, "Ge": 12.2}}, "ground_state": {"method": "r²SCAN", "program": "our DFT code", "energy_above_hull_meV_per_atom": 11, "magnetic_order": "none"}, "run_times": {"this_property": ["Our DFT code, r²SCAN single point with Bader charges (29 atoms, 6×6×6 k-mesh): 43 s on 16 vCPUs (Intel Xeon)."]}}